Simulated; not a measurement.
{"fragment": "W(C2H5)F4", "formula": "WC2H5F4", "face": "W(110)", "about": "Part of a network of reactions for the thermal atomic layer deposition of W on itself. The slab was cut from the crystal at rev-vdW-DF2's lattice (a = 3.172 Å), and is 6.7 Å thick, with its lowest 50% of atoms held. In rev-vdW-DF2's tests of this slab with Cl, CO and an adatom, a finer k-mesh than the energies' moved an energy of adsorption by up to 0.04 eV (2.1%), a wider cell (where the site was the same) by 0.010 eV (0.5%), and more held layers by 0.02 eV (0.8%), where the percentages are of those energies' mean size.", "method": "Plane-wave PAW DFT. rev-vdW-DF2 made the structures and vibrations, from starts that learned potentials proposed, and r²SCAN+rVV10, optB88-vdW and RPBE are single points on those structures. optB88-vdW is close kin to rev-vdW-DF2, so their agreement shows little, and RPBE has no dispersion, so it binds large fragments too weakly. A star marks what is adsorbed. Each fragment is alone in its cell on a clean face, where a film that grows is crowded and rough. Energies are electronic, with no zero-point energy unless they say so. The slab is W64, with its lowest 32 atoms held, in a cell of 1.14 nm² by 25 Å, with a dipole correction. Its k-mesh is 3×3 for structures and 3×3 for energies, which are extrapolated from a Gaussian smearing of 0.2 eV. Each energy had a search for lower electronic states. rev-vdW-DF2's also tested for a magnet, and the other methods have spin only where it found one. Free molecules and solids were relaxed in rev-vdW-DF2 too, in cells and meshes of their own, and each method has one cutoff for them and the slab. Atoms count as bonded within 1.22 times the sum of their covalent radii plus 0.1 Å, and hollows of different stacking aren't told apart. Wavenumbers are with the slab held still, so by the reduced mass the stretch of a bond to one of its atoms is too low, by up to about half where that atom is much the lighter.", "search": "The learned potential PET-MAD relaxed 112 starts, which were made by docking it at random sites. It then tried 96 changes to the lowest. Another learned potential relaxed 144 more starts. DFT relaxed 5 of the proposed structures.", "known_errors": ["Against 9 binding energies of H, O and small molecules on Ru, Rh and Ir, derived from measurements, the mean absolute error was 0.33 eV (29% of the mean size) in rev-vdW-DF2, 0.49 (43%) in r²SCAN+rVV10, 0.33 (29%) in optB88-vdW and 0.29 (25%) in RPBE. In rev-vdW-DF2, all of them were too strong. RPBE's error is mostly that of NH₃ and two alkanes, which it binds too weakly or not at all. In rev-vdW-DF2, 7 differences between them of over 0.2 eV (0.61 on average) were 25% off, and 100% had the right sign. So rev-vdW-DF2 missed our pass mark (0.2 eV and 25%, with differences under 50% off and 85% right in sign). Trends between faces are barely tested. No measured case had a halogen, a precursor or a large ligand, or was on Mo or a compound.", "In all 26 whole reactions that were checked against tabulated enthalpies (of metal halides, carbonyls and RuO₄), all four methods put the way from the gaseous precursor to the film too far uphill, by a mean 1.6 to 1.9 eV a molecule (47% to 57% of the mean size). Their spread doesn't show this error, and how it's shared among the steps is unknown.", "A random 75 early fragments were searched again, about three times as hard and from another seed. In rev-vdW-DF2 that found a state over 0.1 eV lower (3% of a mean formation energy) in 6 of them, by at most 0.8 eV. The larger ones among them had had about 50 to 65 starts on PET-MAD, where later ones have 112."], "first_starts_that_became_something_else_on_PET-MAD": {"W(C2H5)F3* + F*": 32, "W(C2H5)F2* + 2 F*": 2, "W(CH3C)F4* + 2 H*": 2, "WF4* + C2H5*": 1}, "formation_energy_eV": {"reaction": "W(solid) + 2 CH4(g) + 4 HF(g) → W(C2H5)F4* + 3.5 H2(g)", "rev-vdW-DF2": -2.92, "r²SCAN+rVV10": -3.44, "optB88-vdW": -3.28, "RPBE": -1.01, "range": "2.43 eV, 91% of their mean size (0.52 eV without RPBE)", "signs": "agree"}, "in_rev-vdW-DF2": {"bonded": "W to 4 W; C to 1 W; H to 1 W; F to 1 W (×3)", "bonds_to_the_slab_Å": {"W1–W(s)": [2.67, 2.67, 2.88, 2.97], "C2–W(s)": [2.43], "H3–W(s)": [1.95], "F9–W(s)": [2.22], "F11–W(s)": [2.09], "F12–W(s)": [2.23]}, "own_bonds_Å": {"W1–C2": 2.16, "C2–H3": 1.18, "C2–C5": 1.53, "W1–F9": 2.0, "W1–F10": 1.94, "W1–F11": 2.15, "W1–F12": 2.0}, "bader_charge_e": -1.28, "bader_charges_e": {"W1": 1.79, "C2": -0.44, "C5": 0.03, "F9": -0.67, "F10": -0.64, "F11": -0.69, "F12": -0.68}, "work_function_eV": {"clean": 5.02, "with_it": 5.45}, "d_band_centre_of_the_bonded_atoms_when_clean_eV": 0.0, "largest_move_of_a_slab_atom_Å": 0.18, "wavenumbers_cm-1": "72 79 84 128 134 145 151 156 166 184 197 258 275 279 305 349 432 463 482 493 564 611 896 969 1001 1122 1201 1344 1415 1431 1505 2065 2909 2915 2971 3025", "poses_and_their_eV_above_it_on_the_structures_mesh": [["W to 4 W; C to 1 W; H to 1 W; F to 1 W (×3)", 0.0], ["W to 4 W; C to 1 W; H to 1 W; F to 1 W (×3)", 0.13], ["W to 4 W; C to 2 W; H to 1 W; F to 1 W (×3)", 0.14], ["W to 4 W; F to 1 W (×4)", 0.34]], "structure_Å": "W1 0.00 0.00 2.11; C2 1.69 -1.26 2.59; H3 2.55 -1.66 1.89; H4 2.30 -0.54 3.19; C5 1.32 -2.47 3.45; H6 0.76 -2.15 4.34; H7 2.22 -3.01 3.78; H8 0.70 -3.18 2.88; F9 -1.28 -1.53 2.25; F10 -0.16 0.13 4.04; F11 -1.76 1.23 2.21; F12 1.04 1.70 2.25; W(s) -1.00 -1.37 0.05; W(s) -1.81 1.28 0.13; W(s) 1.74 -1.23 0.16; W(s) 0.96 1.40 0.05"}, "doubts": ["Some of these results are doubtful; see the notes after them."], "notes_on_the_results": {"doubts": ["In DFT 1 of its 5 starts didn't stay whole, and the lowest of those became W(C2H5)F3* + F*, so this minimum may be a high and short-lived one, whose energy is no guide to how strongly the face binds it."]}, "run_times": ["a search for a fragment's poses with the learned potential PET-MAD (76 atoms): 498 s on 16 vCPUs (Intel Xeon).", "relaxations with a learned potential, and not DFT (76 atoms): 30 s on one shared H100.", "rev-vdW-DF2 relaxation of a slab, 6 runs (64 to 76 atoms): 78 to 624 s each on 16 vCPUs (AMD EPYC, Intel Xeon).", "rev-vdW-DF2 single point on a slab, with a search for lower electronic states, 3 runs (64 to 76 atoms): 122 to 723 s each on 16 vCPUs (AMD EPYC, Intel Xeon).", "r²SCAN+rVV10 single point on a slab, with a search for lower electronic states, 2 runs (64 to 76 atoms): 151 to 883 s each on 16 vCPUs (AMD EPYC, Intel Xeon).", "optB88-vdW single point on a slab, with a search for lower electronic states, 2 runs (64 to 76 atoms): 45 to 65 s each on 16 vCPUs (AMD EPYC).", "RPBE single point on a slab, with a search for lower electronic states, 2 runs (64 to 76 atoms): 29 to 53 s each on 16 vCPUs (AMD EPYC).", "rev-vdW-DF2 force constants of an adsorbate by finite differences in the DFT code, 2 runs (76 atoms): 1,302 to 3,334 s each on 16 vCPUs (Intel Xeon)."]}